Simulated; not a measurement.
{"material": "amorphous Ge₁₃Se₅₇S₃₀", "family": "infrared chalcogenide glasses", "design": {"base": "Se", "second": "S", "second_percent": 30, "third": "Ge", "third_percent": 13, "fourth": null, "fourth_percent": 0}, "nominal_atomic_percent": {"Ge": 13.0, "S": 30.0, "Se": 57.0}, "method": "A learned potential (a NEP) cooled 6 melts of about 100 atoms (starting temperature 1200 K) at 0.7 K/ps, under 0.3 GPa, and another, PET-MAD, annealed them. r²SCAN+rVV10 then relaxed each glass's atoms and volume at 0 K. The melts were cooled under a load, which was chosen to bring six trial glasses near their measured densities. So fast a quench leaves more disorder than a real glass has, and the composition may really crystallise or unmix. VASP then calculated the cells in r²SCAN+rVV10 at one k-point, without spin. A cell counts as relaxed if no force is over 0.15 eV/Å. A learned potential proposes how the ions follow a strain or a field, and directions in which it slides are pinned. That can leave one cell's modulus a fifth too high. The moduli are Voigt's averages, an upper bound. Neighbours are counted within 0.4 Å of the sum of their covalent radii but not across four-membered rings, and their means are over the atoms. The mean bond length averages each kind of bond's median. The formation energy is from the elements' crystals and molecules, whose runs had their own cutoff and k-meshes, with no correction. The electrons' responses are plain r²SCAN's. The spectrum is of independent electrons on a finer mesh, with the empty bands raised by HSE06's shift. Tauc's line is fitted where α is 100,000 to 400,000 per cm. The index is at 1550 nm, from that spectrum alone. The index leaves out the defects' absorption, below the Tauc gap or under 0.25 eV in r²SCAN. A nearly gapless cell's index can be a fifth from the others'.", "check_against_measurements": {"summary": "Against measurements on chalcogenide films and glasses, this method's mean error, and its root-mean-square error in a change, were: density 3% low and 4% (32 cases, and 1 with no value); Young's modulus 14% low and 20% (32 cases); index 7% high and 11% (18 cases); dielectric constant κ 4% high and 24% (8 cases, and 2 with no value); Tauc gap 22% low and 29% (27 cases). Over amorphous materials of all sorts, they were 1% high and 2% for 50 bond lengths, and 1% high and 13% for 53 coordination numbers. Between like materials the Tauc gap did no better than predicting no change. There were too few cases to judge dielectric constant κ. No formation energy or thermal conductivity was compared.", "properties": {"density": {"bar": "met", "least_change_taken_as_resolved": "10%"}, "Young's modulus": {"bar": "missed, with an error in a change of 20%, against a bar of 13% and 44% for predicting no change", "least_change_taken_as_resolved": "22%"}, "refractive index": {"bar": "missed, with an error in a change of 11%, against a bar of 3.5% and 22% for predicting no change", "least_change_taken_as_resolved": "13%"}, "mean bond length": {"bar": "missed, with an error in a change of 2.7% among films, against a bar of 2% and 22% for predicting no change", "least_change_taken_as_resolved": "4%"}, "mean coordination number": {"bar": "missed, with an error in a change of 13% (15% among films), against a bar of 10% and 69% for predicting no change", "least_change_taken_as_resolved": "17%"}}, "failed": {"Tauc gap, between like materials": "an error in a change of 29%, against a bar of 9% and 24% for predicting no change"}}, "remarks": ["Tauc's line is fitted to the cells' mean r²SCAN spectrum of independent electrons, raised by that much, where α is 100,000 to 400,000 cm⁻¹."], "density_g_per_cm3": {"mean": 3.584, "standard_error": 0.026, "cells": 6}, "youngs_modulus_gpa": {"mean": 11.64, "standard_error": 0.745, "cells": 6}, "refractive_index": {"mean": 2.36, "standard_error": 0.008, "cells": 4}, "static_dielectric_constant": {"mean": 7.567, "standard_error": 0.858, "cells": 4}, "tauc_gap_ev": {"mean": 1.869, "standard_error": 0.036, "cells": 4}, "mean_coordination": {"mean": 2.257, "standard_error": 0.003, "cells": 6}, "mean_bond_length_angstrom": {"mean": 2.293, "standard_error": 0.001, "cells": 6}, "formation_energy_ev_per_atom": {"mean": -0.031, "standard_error": 0.003, "cells": 6}, "reuss_lower_bound_on_youngs_modulus_gpa": 9.571, "neighbours": {"Ge": {"S": {"number": 1.872, "median_distance_angstrom": 2.245}, "Se": {"number": 2.128, "median_distance_angstrom": 2.383}}, "S": {"Ge": {"number": 0.811, "median_distance_angstrom": 2.245}, "S": {"number": 0.267, "median_distance_angstrom": 2.037}, "Se": {"number": 0.917, "median_distance_angstrom": 2.213}}, "Se": {"Ge": {"number": 0.485, "median_distance_angstrom": 2.383}, "S": {"number": 0.482, "median_distance_angstrom": 2.213}, "Se": {"number": 1.029, "median_distance_angstrom": 2.359}}}, "spectrum": {"note": "Near and below the gap it includes the defect states that so fast a quench leaves.", "photon_energy_ev": [0.9, 1.4, 1.9, 2.4, 2.9, 3.4, 3.9, 4.4, 4.9], "epsilon_2": [0.006, 0.179, 0.285, 1.176, 3.237, 5.096, 5.926, 5.901, 5.254]}, "notes_on_the_results": {"remarks": ["HSE06's highest filled and lowest empty levels at Γ, which may be a defect's, lie 2.20, 1.92, 0.92, 2.19 eV apart in the cells. It puts the six levels on each side of the gap 0.66 eV further apart, on average, than r²SCAN does.", "The cells' own indices are 2.350, 2.349, 2.381, 2.357, and those cells' mean density is 3.556 g/cm³."]}, "run_times": ["melt and quench on a learned NEP in LAMMPS, and an anneal on PET-MAD-S 1.6, 6 runs (100 atoms): 943 to 1,078 s each on 4 vCPUs (AMD EPYC).", "r²SCAN+rVV10 relaxation in VASP, 6 runs (100 atoms): 916 to 2,872 s each on 16 vCPUs (AMD EPYC, Intel Xeon).", "r²SCAN response to a field in VASP, 4 runs (100 atoms): 2,133 to 2,995 s each on 16 vCPUs (AMD EPYC, Intel Xeon).", "r²SCAN+rVV10 force constants in VASP, 4 runs (100 atoms): 514 to 1,040 s each on 16 vCPUs (AMD EPYC, Intel Xeon).", "r²SCAN+rVV10 elastic constants in VASP, 6 runs (100 atoms): 970 to 1,637 s each on 16 vCPUs (AMD EPYC, Intel Xeon).", "HSE06 levels in VASP, 4 runs (100 atoms): 155 to 253 s each on 16 vCPUs (AMD EPYC, Intel Xeon).", "r²SCAN optical spectrum in VASP, 4 runs (100 atoms): 461 to 1,306 s each on 16 vCPUs (AMD EPYC, Intel Xeon)."]}